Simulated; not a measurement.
{"formula": "MgS", "space_group": "Pmmn", "property": "relaxed structure and formation energy", "method": {"name": "r²SCAN", "program": "dft", "known_error": "On compounds other than oxides and halides in our tests, it missed measured formation enthalpies by 0.06 eV per atom and volumes by 1.6% on average. Its competing phases and elements may have used any of our builds. Put on one zero, their energies agreed within 0.13 meV per atom in nine of ten, but about one magnetic run in fifty ended in another state."}, "notes": ["A learned potential took the relaxation's first steps, and DFT finished it. No distortion of lower symmetry was looked for, except any that an order of spins or orbitals brings, so the crystal may be unstable against one.", "The hull is built from a list of measured and predicted phases of these elements, in the same method. Most of those were relaxed by a learned potential and then loosely by DFT, which in a few left the potential's cell as it was.", "A label such as Mg1 counts that element's sites, in the structure's order.", "The formation energy is relative to hcp Mg and orthorhombic S₈.", "The gap in r²SCAN is typically 20 to 30% too narrow, by our tests."], "values": {"formation_energy_eV_per_atom": -1.574, "energy_above_hull_meV_per_atom": 103, "cohesive_energy_eV_per_atom": 3.91, "band_gap_eV": 4.02, "gap_is_direct": true, "least_direct_gap_eV": 4.02, "density_g_per_cm3": 1.92, "volume_Å3_per_atom": 24.4, "magnetic_order": "none", "dimensions_of_bonding": 3, "is_polar": false, "nearest_neighbours_Å": {"Mg–S": 2.44}, "neighbours": {"Mg1": "4 S (2 at 2.44 and 2 at 2.45 Å) [MgS₄ tetrahedron, angles 105 to 111°]", "Mg2": "4 S (1 at 2.44, 2 at 2.46 and 1 at 2.47 Å) [MgS₄ tetrahedron, angles 96 to 127°]", "S1": "4 Mg (2 at 2.44 and 2 at 2.45 Å)", "S2": "4 Mg (1 at 2.44, 2 at 2.46 and 1 at 2.47 Å)"}, "shortest_distances_of_other_pairs_Å": {"Mg–Mg": 3.3}, "lowest_mixture_of_other_formulas": [{"formula": "MgS2", "space_group": "Pa-3", "share_of_atoms": 0.75, "formation_energy_eV_per_atom": -1.113, "structure_is_by_analogy": true}, {"formula": "Mg", "share_of_atoms": 0.25}], "energy_above_that_mixture_meV_per_atom": -739}, "measured": ["Measured on MgS (Fm-3m): cohesive energy 4.04 eV per atom (with the zero-point energy taken out).", "Measured on MgS (Fm-3m): cohesive energy 739 kJ/mol (heats of formation).", "Measured on MgS (Fm-3m): cohesive energy 185 kcal/mol (six-coordinate structure).", "Measured on MgS (Fm-3m): density 2.66 g/cm³ (calculated from X-ray cell).", "Measured on MgS (Fm-3m): density 2.68 g/cm³ (pycnometry).", "Measured on MgS (Fm-3m): formation enthalpy -346 kJ/mol, or -1.793 eV/atom (298.15 K).", "Measured on MgS (Fm-3m): formation enthalpy -346 kJ/mol (298.15 K).", "Measured on MgS (Fm-3m): volume 17.61 Å³/atom (diffraction)."], "structure": {"origin_choice": 2, "cell": {"a": 4.044, "b": 12.424, "c": 5.827}, "sites": [["Mg", "2a", 0.25, 0.25, 0.0772], ["Mg", "4e", 0.25, 0.599, 0.4273], ["S", "2b", 0.25, 0.75, 0.1599], ["S", "4e", 0.25, 0.0948, 0.3333]], "relaxed_in": "r²SCAN", "before_relaxation": {"source": "a calculated one from the Alexandria database", "space_group": "Pmmn", "origin_choice": 2, "cell": {"a": 4.034, "b": 12.453, "c": 5.954}, "sites": [["Mg", "2a", 0.25, 0.25, 0.0817], ["Mg", "4e", 0.25, 0.5997, 0.4223], ["S", "2b", 0.25, 0.75, 0.1559], ["S", "4e", 0.25, 0.0953, 0.3373]]}}, "notes_on_the_results": {"notes": ["Through its 4 S, Mg1 shares corners with 12 Mg (Mg–S–Mg 109 to 155°). Through its 4 S, Mg2 shares edges with 2 Mg, and corners with 8 Mg (Mg–S–Mg 101 to 155°).", "The crystal lies 103 meV per atom above another structure of this formula, a measured one (COD 9008672) in space group Fm-3m. That structure has a formation energy of −1.677 eV per atom and 17.7 Å³ per atom, and is listed with 2 atoms in its primitive cell. On its own mesh of k-points, that structure's gap is 3.5 eV in r²SCAN.", "No moments survive from a start with parallel spins.", "The band gap is direct, at Γ."]}, "run_times": {"relaxation_and_ground_state": ["The learned potential PET-MAD, first guess at the structure, which DFT may not use (12 atoms): 9 s on 4 vCPUs (AMD EPYC).", "r²SCAN single point, 2 runs (12 atoms): 11 s (32 k-points, spin-polarised) and 12 s (140 k-points) on 4 vCPUs (AMD EPYC).", "r²SCAN relaxation (12 atoms, 32 k-points, 5 steps): 12 s on 4 vCPUs (AMD EPYC).", "r²SCAN single point with band energies (12 atoms, 32 k-points, bands at 72 k-points): 7 s on 16 vCPUs (AMD EPYC).", "r²SCAN single point with band energies (12 atoms, 32 k-points, bands at 4 k-points): 8 s on 4 vCPUs (AMD EPYC).", "Together these used 5.3 vCPU-minutes."]}}